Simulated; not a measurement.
{"formula": "RuPd12Pt3", "space_group": "P4/mmm", "property": "magnetocrystalline anisotropy and orbital moments", "method": {"name": "r²SCAN with spin–orbit coupling, in the projected form, by second variation, summed by tetrahedra", "program": "dft", "known_error": "On 20 ferromagnetic metals in our tests, given their measured structures and orders, it had the measured easy direction for 16 and the anisotropy constant within a factor of two for 10, but another order can reverse its sign. r²SCAN has no unique form for spins that can tilt. On 60 random magnets with small cells, in the DFT code but with smearing, older PAW data and coarser k-meshes, the spin–orbit part in its multicollinear form, which we trust less, differed from the projected form's by a median of 21%, and had the other sign for 6. In the projected form, second variation came within 10% of self-consistent runs for 56 of the 58 of those that had both."}, "notes": ["With so heavy an element, second variation can be a third off a self-consistent result.", "The anisotropy is for 0 K, and includes the dipolar energy. We haven't tested the orbital moments against measurements.", "An element's sites are numbered as they come in the structure.", "The remaining notes are on the crystal's structure and ground state.", "The magnetic orders were compared without spin–orbit coupling, which is strong on Ru, and can change which is lowest.", "r²SCAN can give a metal moments that are too large, or that the real one lacks, and can choose the wrong order."], "values": {"anisotropy_constant_MJ_per_m3": -0.75, "anisotropy_energy_meV_per_magnetic_atom": -1.1, "easy_plane_at_right_angles_to": "c", "direction_is_clear_of_the_k_point_error": true, "field_that_turns_it_out_of_the_plane_T": 5.3, "spin_magnetisation_T": 0.35, "orbital_moments_μB": {"spins along c": {"Ru": 0.093, "Pd1": 0.047, "Pd2": -0.001, "Pd3": 0.002, "Pd4": 0.038, "Pd5": 0.024, "Pt1": 0.152, "Pt2": 0.125}, "spins along a": {"Ru": 0.087, "Pd1": 0.046, "Pd2": 0.027, "Pd3": 0.022, "Pd4": 0.038, "Pd5": 0.011, "Pt1": 0.15, "Pt2": 0.108}}}, "structure": {"cell": {"a": 3.919, "c": 15.627}, "sites": [["Ru", "1a", 0, 0, 0], ["Pd", "1c", 0.5, 0.5, 0], ["Pd", "1d", 0.5, 0.5, 0.5], ["Pd", "2h", 0.5, 0.5, 0.2484], ["Pd", "4i", 0, 0.5, 0.1224], ["Pd", "4i", 0, 0.5, 0.3751], ["Pt", "1b", 0, 0, 0.5], ["Pt", "2g", 0, 0, 0.2508]], "relaxed_in": "r²SCAN", "starting_structure": "a calculated one from the Alexandria database"}, "ground_state": {"method": "r²SCAN", "program": "dft", "energy_above_hull_meV_per_atom": 40, "magnetic_order": "ferromagnetic"}, "notes_on_the_results": {"notes": ["Spin–orbit coupling is added to the collinear state by second variation. In r²SCAN the spin moments within atomic spheres are Ru 2.32, Pd1 0.48, Pd2 0.32, Pd3 0.32, Pd4 0.38, Pd5 0.31, Pt1 0.39, Pt2 0.27 μB. The magnetic atoms are taken to be those of Ru.", "The spins lie in the plane at right angles to c. Along c they cost 1.12 meV per magnetic atom more, so K = −0.75 MJ/m³, to within about 0.19 from the k-points and how they are summed.", "In meV per magnetic atom, the energy along a less that along c is made of −0.53 from spin–orbit coupling in second variation with smearing, −0.57 from removing the smearing and −0.03 from the dipolar fields between the atoms (without a sample's shape). Half the change in each element's spin–orbit energy is Ru −0.42, Pd +0.27, Pt +0.17. That splits what two elements cause together equally between them, and would add up to the first part if second order were exact. Here the shares add up to +0.02, which is far from it, so they are at best a rough guide to which element causes the anisotropy.", "Orbital moments are means over a site's atoms, projected on orthogonalised (Löwdin) atomic orbitals, in second variation, and positive where parallel to the atom's spin.", "As a magnet it has no easy axis, and so no magnetic hardness.", "The dipolar part is summed over the spin density of the run without spin–orbit coupling. It leaves out each atom's field on itself, taking an atom to be all the points that lie nearest to it.", "In its projected form, r²SCAN sees the spin density only along the direction that is being tested, so a tilt of the spins away from that direction has no exchange field.", "By the DFT code's own check, second variation's spin–orbit part may be off even in sign, through terms of higher order in the coupling or too coarse a k-mesh.", "The finest k-mesh has 5,400 points. The directions' energies are summed on it by tetrahedra, which have no smearing but converge more slowly with the k-mesh. The density, the spin and orbital moments and the elements' shares have a Gaussian smearing of 0.1 eV. The PAW data and the cutoff, of 627 eV, are the defaults of the DFT code."]}, "run_times": {"this_property": ["r²SCAN single point (16 atoms, 200 k-points, spin-polarised): 46 s on 8 vCPUs (Intel Xeon).", "NumPy and SciPy, dipolar sum over the spin density: 10 s on 8 vCPUs (Intel Xeon).", "r²SCAN single point with force-theorem magnetic anisotropy, continued from the converged state, 2 runs (16 atoms, 200 k-points, spin-polarised): 6.9 min (1,600-point k-mesh for the non-self-consistent bands) and 14 min (5,400-point k-mesh for the non-self-consistent bands) on 8 vCPUs (Intel Xeon).", "Together these used 2.9 vCPU-hours."]}}